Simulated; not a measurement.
{"material": "amorphous Ge₃₆As₁₈Te₄₆", "family": "selector and phase-change alloys", "design": {"base": "Te", "second": "Ge", "second_percent": 36, "third": "As", "third_percent": 18, "fourth": null, "fourth_percent": 0}, "nominal_atomic_percent": {"As": 18.0, "Ge": 36.0, "Te": 46.0}, "method": "One cell of this glass, which learned potentials quenched from the melt and DFT then relaxed. One cell's values scatter about the glass's. The melts were cooled under a load, which was chosen to bring six trial glasses near their measured densities. So fast a quench leaves more disorder than a real glass has, and the composition may really crystallise or unmix. VASP then calculated the cells in r²SCAN+rVV10 at one k-point, without spin. A cell counts as relaxed if no force is over 0.15 eV/Å. A learned potential proposes how the ions follow a strain or a field, and directions in which it slides are pinned. That can leave one cell's modulus a fifth too high. The moduli are Voigt's averages, an upper bound. Neighbours are counted within 0.4 Å of the sum of their covalent radii but not across four-membered rings, and their means are over the atoms. The mean bond length averages each kind of bond's median. The formation energy is from the elements' crystals and molecules, whose runs had their own cutoff and k-meshes, with no correction. The electrons' responses are plain r²SCAN's. The spectrum is of independent electrons on a finer mesh, with the empty bands raised by HSE06's shift. Tauc's line is fitted where α is 100,000 to 400,000 per cm. The index is at 1550 nm, from that spectrum alone. The index leaves out the defects' absorption, below the Tauc gap or under 0.25 eV in r²SCAN. A nearly gapless cell's index can be a fifth from the others'.", "check_against_measurements": {"summary": "Against measurements on chalcogenide films and glasses, this method's mean error, and its root-mean-square error in a change, were: density 3% low and 4% (32 cases, and 1 with no value); Young's modulus 14% low and 20% (32 cases); index 7% high and 11% (18 cases); dielectric constant κ 4% high and 24% (8 cases, and 2 with no value); Tauc gap 22% low and 29% (27 cases). Over amorphous materials of all sorts, they were 1% high and 2% for 50 bond lengths, and 1% high and 13% for 53 coordination numbers. Between like materials the Tauc gap did no better than predicting no change. There were too few cases to judge dielectric constant κ. No formation energy or thermal conductivity was compared.", "properties": {"density": {"bar": "met", "least_change_taken_as_resolved": "10%"}, "Young's modulus": {"bar": "missed, with an error in a change of 20%, against a bar of 13% and 44% for predicting no change", "least_change_taken_as_resolved": "22%"}, "refractive index": {"bar": "missed, with an error in a change of 11%, against a bar of 3.5% and 22% for predicting no change", "least_change_taken_as_resolved": "13%"}, "mean bond length": {"bar": "missed, with an error in a change of 2.7% among films, against a bar of 2% and 22% for predicting no change", "least_change_taken_as_resolved": "4%"}, "mean coordination number": {"bar": "missed, with an error in a change of 13% (15% among films), against a bar of 10% and 69% for predicting no change", "least_change_taken_as_resolved": "17%"}}, "failed": {"Tauc gap, between like materials": "an error in a change of 29%, against a bar of 9% and 24% for predicting no change"}}, "atoms_in_the_cell": {"As": 18, "Ge": 36, "Te": 46}, "density_g_per_cm3": 5.425, "youngs_modulus_gpa": 28.575, "mean_coordination": 2.96, "mean_bond_length_angstrom": 2.658, "formation_energy_ev_per_atom": 0.073, "bulk_modulus_gpa": 22.041, "shear_modulus_gpa": 11.128, "failures": [], "structure_from_the_learned_potential": {"cubic_cell_side_angstrom": 14.438, "positions_angstrom": {"As": [[1.768, 10.824, 0.29], [10.947, 10.429, 3.226], [13.734, 3.426, 10.598], [10.654, 8.138, 2.249], [3.269, 12.961, 13.193], [14.022, 4.73, 2.074], [8.377, 7.531, 3.137], [4.788, 8.529, 10.499], [13.336, 10.269, 2.747], [7.82, 5.806, 1.398], [2.73, 13.679, 1.955], [2.369, 11.458, 11.429], [4.663, 11.003, 10.546], [4.863, 0.276, 2.635], [2.199, 5.871, 10.376], [7.659, 7.04, 9.056], [1.755, 9.466, 12.709], [2.527, 8.206, 9.518]], "Ge": [[0.409, 11.048, 7.009], [13.413, 3.18, 5.131], [4.093, 14.338, 11.304], [6.299, 12.955, 1.646], [13.479, 13.846, 10.342], [14.216, 6.837, 13.499], [8.294, 5.177, 10.504], [3.923, 8.333, 12.823], [8.531, 8.831, 10.507], [2.763, 3.391, 6.614], [7.608, 1.976, 0.831], [7.268, 9.337, 1.814], [7.013, 14.051, 7.692], [5.48, 2.959, 10.377], [12.641, 12.956, 14.042], [7.255, 11.5, 7.223], [9.887, 7.287, 8.054], [3.145, 7.253, 7.282], [9.63, 2.812, 5.87], [14.333, 8.071, 4.032], [11.16, 10.354, 5.76], [4.987, 6.421, 4.451], [11.105, 11.24, 9.181], [13.697, 10.721, 0.342], [3.404, 13.94, 8.95], [6.762, 5.399, 5.932], [10.942, 0.43, 10.66], [1.2, 1.109, 2.488], [8.372, 0.619, 9.596], [14.139, 12.392, 3.679], [11.271, 3.35, 9.371], [5.076, 8.641, 0.654], [1.236, 6.579, 5.766], [8.012, 3.622, 2.633], [1.609, 2.93, 9.52], [13.613, 2.719, 13.179]], "Te": [[13.26, 8.86, 6.718], [6.598, 0.708, 11.625], [5.016, 1.804, 0.519], [13.302, 14.329, 2.09], [8.894, 3.083, 13.243], [3.022, 5.865, 12.889], [0.226, 14.159, 12.712], [13.097, 12.817, 5.954], [1.06, 1.429, 5.048], [13.863, 11.291, 9.558], [5.204, 6.086, 1.695], [3.855, 11.51, 8.08], [7.862, 11.271, 9.877], [4.714, 5.153, 7.821], [3.059, 2.267, 11.77], [10.866, 12.321, 11.687], [10.459, 3.131, 3.271], [11.148, 8.648, 10.02], [8.164, 0.325, 5.405], [11.907, 1.721, 6.898], [1.494, 3.103, 0.907], [4.765, 1.095, 7.451], [11.244, 5.218, 7.32], [12.376, 4.988, 14.43], [6.679, 11.18, 3.537], [7.974, 8.155, 12.957], [12.101, 6.577, 3.85], [8.158, 3.176, 8.746], [12.45, 8.886, 13.464], [0.938, 0.408, 8.594], [4.434, 8.776, 5.598], [2.765, 4.945, 4.291], [1.075, 6.878, 1.684], [8.627, 14.065, 1.329], [3.123, 9.537, 2.164], [0.262, 4.567, 7.168], [10.686, 5.324, 11.424], [8.87, 10.355, 14.438], [9.698, 12.694, 6.624], [5.592, 11.767, 13.772], [13.989, 6.047, 10.613], [6.248, 3.144, 4.53], [2.256, 12.389, 4.196], [9.001, 8.769, 6.17], [11.172, 1.345, 13.289], [6.384, 4.859, 12.249]]}}, "structure_relaxed_by_dft": {"cubic_cell_side_angstrom": 14.438, "positions_angstrom": {"As": [[1.749, 10.936, 0.27], [10.902, 10.348, 3.256], [13.685, 3.499, 10.542], [10.63, 8.069, 2.226], [3.537, 12.878, 13.268], [14.089, 4.685, 2.077], [8.325, 7.473, 3.176], [4.715, 8.459, 10.423], [13.309, 10.265, 2.869], [7.784, 5.836, 1.33], [2.677, 13.666, 1.896], [2.57, 11.522, 11.436], [4.794, 10.916, 10.454], [4.837, 0.25, 2.617], [2.137, 5.889, 10.285], [7.508, 7.192, 9.112], [1.732, 9.571, 12.679], [2.431, 8.246, 9.479]], "Ge": [[0.457, 10.772, 7.007], [13.37, 3.044, 5.133], [4.15, 14.3, 11.302], [6.346, 12.966, 1.644], [13.637, 13.585, 10.551], [14.404, 6.86, 13.513], [8.149, 5.272, 10.522], [3.874, 8.365, 12.781], [8.511, 9.02, 10.481], [2.641, 3.43, 6.724], [7.624, 1.967, 0.813], [7.274, 9.315, 1.862], [6.97, 14.163, 7.588], [5.426, 2.865, 10.477], [12.534, 12.952, 14.148], [7.355, 11.616, 6.951], [9.756, 7.328, 8.068], [3.038, 7.302, 7.23], [9.572, 2.996, 5.926], [14.205, 8.032, 4.18], [11.061, 10.38, 5.849], [4.975, 6.449, 4.419], [11.211, 11.282, 9.137], [13.651, 10.682, 0.453], [3.391, 13.947, 8.946], [6.744, 5.44, 5.946], [11.135, 0.159, 10.567], [1.219, 1.113, 2.576], [8.458, 0.724, 9.469], [14.052, 12.444, 3.767], [11.156, 3.493, 9.451], [5.134, 8.69, 0.544], [1.211, 6.466, 5.69], [7.967, 3.672, 2.582], [1.591, 2.918, 9.51], [13.746, 2.69, 13.047]], "Te": [[13.135, 8.706, 6.753], [6.672, 0.63, 11.523], [5.042, 1.703, 0.441], [13.242, 14.435, 2.194], [8.889, 3.095, 13.232], [3.112, 5.865, 12.759], [0.358, 13.709, 12.939], [13.211, 12.727, 6.161], [1.108, 1.368, 5.169], [14.03, 11.068, 9.604], [5.177, 6.109, 1.657], [3.955, 11.536, 8.036], [8.069, 11.457, 9.613], [4.662, 5.243, 7.839], [2.956, 2.128, 11.848], [10.915, 12.16, 11.758], [10.401, 3.288, 3.299], [11.118, 8.692, 9.972], [8.017, 0.557, 5.29], [11.766, 1.725, 6.895], [1.646, 3.115, 1.034], [4.73, 1.236, 7.519], [11.165, 5.268, 7.333], [12.581, 4.885, 14.303], [6.674, 11.191, 3.557], [7.944, 8.313, 12.925], [12.039, 6.478, 3.857], [7.917, 3.321, 8.696], [12.475, 8.766, 13.574], [0.881, 0.364, 8.687], [4.359, 8.8, 5.54], [2.816, 4.837, 4.278], [1.066, 6.905, 1.777], [8.693, 14.117, 1.464], [3.146, 9.552, 2.031], [0.091, 4.561, 7.163], [10.55, 5.443, 11.44], [9.007, 10.295, 0.15], [9.69, 12.85, 6.239], [5.889, 11.767, 13.731], [13.978, 6.132, 10.623], [6.18, 3.193, 4.474], [2.212, 12.329, 4.104], [8.792, 8.84, 6.208], [11.374, 1.315, 13.081], [6.468, 4.653, 12.511]]}}, "run_times": ["melt and quench on a learned NEP in LAMMPS, and an anneal on PET-MAD-S 1.6, 6 runs (100 atoms): 1,015 to 1,423 s each on 4 vCPUs (AMD EPYC).", "r²SCAN+rVV10 relaxation in VASP, 6 runs (100 atoms): 556 to 1,253 s each on 16 vCPUs (AMD EPYC, Intel Xeon).", "r²SCAN response to a field in VASP, 4 runs (100 atoms): 1,361 to 2,710 s each on 16 vCPUs (AMD EPYC, Intel Xeon).", "r²SCAN+rVV10 force constants in VASP, 4 runs (100 atoms): 555 to 950 s each on 16 vCPUs (AMD EPYC, Intel Xeon).", "r²SCAN+rVV10 elastic constants in VASP, 6 runs (100 atoms): 723 to 2,025 s each on 16 vCPUs (AMD EPYC, Intel Xeon).", "HSE06 levels in VASP, 4 runs (100 atoms): 226 to 274 s each on 16 vCPUs (AMD EPYC, Intel Xeon).", "r²SCAN optical spectrum in VASP, 4 runs (100 atoms): 441 to 866 s each on 16 vCPUs (AMD EPYC, Intel Xeon)."]}